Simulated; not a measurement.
{"formula": "PbBiO(AsO4)", "space_group": "C2/m", "property": "refractive index and optical absorption", "method": {"name": "r²SCAN by independent particles, moved to HSE06's gap, without excitons, local fields, phonons or spin–orbit coupling", "program": "dft", "known_error": "In our tests on 54 crystals with direct gaps over 1.2 eV, it missed the refractive index measured below the gap by 3% on average, while Abbe numbers were about a quarter too high, and absorption near the edge was often only half the measured."}, "notes": ["If p, d or f levels of Pb and Bi form a band edge, spin–orbit coupling mixes them, which can brighten a weak or forbidden transition, though not one that parity forbids, and can shrink the spread between polarisations.", "The onsets share the error of HSE06's gap. In our tests on 56 compounds of Tl, Pb or Bi, HSE06 without spin–orbit coupling missed the measured gap by 0.5 eV on average, and was usually too wide.", "Coordinates of k are in the reciprocal axes of the conventional cell.", "The remaining notes are on the crystal's structure and ground state.", "A real form can lie above another if it is made at high pressure or temperature. DFT can also misrank two forms, as r²SCAN puts rutile above anatase, and hcp Co above bcc.", "With spin–orbit coupling a gap in r²SCAN is usually too narrow, so it needn't be nearer the real one than the gap without."], "caution": "Some of these results are doubtful; see the notes after them.", "values": {"refractive_index_at_long_wavelengths": 2.13, "electronic_permittivity": 4.52, "refractive_index_at_589_nm": 2.19, "refractive_index_at_589_nm_by_polarisation": {"at 50° from c": 2.15, "along b": 2.17, "at 28° from a": 2.24}, "birefringence_at_long_wavelengths": 0.077, "birefringence_at_589_nm": 0.087, "abbe_number": 25, "onset_of_direct_absorption_at_1_per_μm_eV": 3.91, "onset_above_band_gap_eV": 0.15, "onset_of_direct_absorption_at_10_per_μm_eV": 4.94, "direct_absorption_at_589_nm_per_μm": 0, "efficiency_of_an_ideal_solar_cell_0.5_μm_thick_by_direct_absorption_percent": 0.1}, "structure": {"cell": {"a": 13.301, "b": 5.531, "c": 7.086, "beta": 112.44}, "sites": [["Pb", "4i", 0.1618, 0, 0.1241], ["Bi", "4i", 0.486, 0, 0.746], ["As", "4i", 0.1623, 0, 0.6509], ["O", "4g", 0, 0.2651, 0], ["O", "4i", 0.0863, 0, 0.3991], ["O", "4i", 0.2972, 0, 0.697], ["O", "8j", 0.1401, 0.247, 0.7729]], "relaxed_in": "r²SCAN", "starting_structure": "a calculated one from the Materials Project"}, "ground_state": {"method": "r²SCAN", "program": "dft", "energy_above_hull_meV_per_atom": 14, "magnetic_order": "none"}, "notes_on_the_results": {"notes": ["Every transition is moved up by 0.77 eV, which makes the least direct gap 3.79 eV, as in HSE06. The band gap in HSE06 is 3.75 eV, and without phonons nothing is absorbed between the two.", "The transition across r²SCAN's least direct gap, at the zone-boundary point k = (1, 0, −0.5), is weak: its Kane energy 2|p|²/m is 0.94 eV, as a mean over polarisations. The first transition at that point whose mean Kane energy is 1 eV or more lies 0.96 eV higher.", "Some polarisation reaches 1 per μm at 3.81 eV, and at 4.70 eV all of them do, a spread of 0.90 eV. The first polarisation lies perpendicular to the bc plane and the last along b, 90° apart.", "Up to 11 eV, the mean ε₂, smoothed, has peaks of 6.4 at 6.8 eV and 6.0 at 8.5 eV.", "Spin–orbit coupling, which is left out, narrows the least direct gap by 0.23 eV, and may move the onsets by as much.", "The remaining notes are on the crystal's structure and ground state.", "The crystal lies 14 meV per atom above another structure of this formula, one from OQMD in space group P-1.", "Without spin–orbit coupling, a wide gap in r²SCAN of an oxide of Bi is typically within about 10% of the measured edge of absorption."]}, "run_times": {"this_property": ["HSE06 single point with band energies (16 atoms, 48 k-points, bands at 4 k-points): 29 s on 16 vCPUs (AMD EPYC).", "r²SCAN single point with independent-particle optics, 2 runs (16 atoms, 75 k-points): 28 s (1 k-point for the optics, 27 empty bands) and 7.1 min (51 empty bands) on 4 vCPUs (AMD EPYC).", "Together these used 38 vCPU-minutes."]}}